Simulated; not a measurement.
{"material": "amorphous Ni₆₂Zr₂₅Si₁₃", "family": "amorphous metals", "design": {"base": "Ni", "second": "Zr", "second_percent": 25, "third": "Si", "third_percent": 13, "fourth": null, "fourth_percent": 0}, "nominal_atomic_percent": {"Ni": 62.0, "Si": 13.0, "Zr": 25.0}, "method": "The learned potential PET-MAD-S 1.6 cooled 6 melts of about 100 atoms (starting temperature 1900 to 2300 K) at 21 to 25 K/ps, with its pressure corrected to DFT's, to 45% of their starting temperature, and then to 300 K in a few ps. r²SCAN then relaxed each glass's atoms and volume at 0 K. So fast a quench leaves more disorder than a real glass has, and the composition may really crystallise or unmix. VASP then calculated the cells in r²SCAN at one k-point, without spin. A cell counts as relaxed if no force is over 0.15 eV/Å. A learned potential proposes how the ions follow a strain, and directions in which it slides are pinned. That can leave one cell's modulus a fifth too high. The moduli are Voigt's averages, an upper bound. Neighbours are counted within the mean of their solid-angle shells, and their means are over the atoms. The mean bond length is over all those pairs. The check against measurements used each kind of bond's median instead, and not this mean. In the list of neighbours alone, the pairs of Zr with any metal are instead counted up to the first minimum in each pair's radial distribution function, pooled over our metallic glasses: 3.74 Å for Ni–Zr and 4.18 Å for Zr–Zr. Those minima are broad, and cutoffs that were 0.1 Å shorter would lower the count around Zr by 2%. The longest of those pairs needn't touch. The solid-angle shells leave out a large atom's furthest neighbours, so the mean coordination number is under this list's average of 12.9, and the mean bond length is shorter than it would be over this list's pairs. Counts up to those minima weren't in the check against measurements. The formation energy is from the elements' crystals and molecules, whose runs had their own cutoff and k-meshes, with no correction.", "check_against_measurements": {"summary": "Against measurements on amorphous metals, this method's mean error, and its root-mean-square error in a change, were: density 3% high and 9% (31 cases); Young's modulus 9% low and 17% (58 cases, and 2 with no value). Over amorphous materials of all sorts, they were 1% high and 2% for 50 bond lengths, and 1% high and 13% for 53 coordination numbers. No formation energy or thermal conductivity was compared. Magnetisations were compared almost only for alloys rich in Fe, Co and Ni. The spins start parallel, so a dilute alloy can keep a moment here and really be no ferromagnet, as Co₄₅Y₅₅ did, with 0.12 T.", "properties": {"density": {"bar": "missed, with an error in a change of 9%, against a bar of 5.5% and 80% for predicting no change", "least_change_taken_as_resolved": "10%"}, "Young's modulus": {"bar": "missed, with an error in a change of 17% (20% among films), against a bar of 11% and 81% for predicting no change", "least_change_taken_as_resolved": "22%"}}}, "caution": "Some of these results are doubtful; see the notes after them.", "density_g_per_cm3": {"mean": 7.713, "standard_error": 0.009, "cells": 6}, "youngs_modulus_gpa": null, "mean_coordination": {"mean": 11.757, "standard_error": 0.062, "cells": 6}, "mean_bond_length_angstrom": {"mean": 2.689, "standard_error": 0.003, "cells": 6}, "formation_energy_ev_per_atom": {"mean": -0.449, "standard_error": 0.002, "cells": 6}, "reuss_lower_bound_on_youngs_modulus_gpa": null, "neighbours": {"Ni": {"Ni": {"number": 5.892, "median_distance_angstrom": 2.56}, "Si": {"number": 1.433, "median_distance_angstrom": 2.353}, "Zr": {"number": 4.398, "median_distance_angstrom": 2.769}}, "Si": {"Ni": {"number": 6.833, "median_distance_angstrom": 2.353}, "Si": {"number": 0.154, "median_distance_angstrom": 3.002}, "Zr": {"number": 3.885, "median_distance_angstrom": 2.914}}, "Zr": {"Ni": {"number": 10.907, "median_distance_angstrom": 2.769}, "Si": {"number": 2.02, "median_distance_angstrom": 2.914}, "Zr": {"number": 4.147, "median_distance_angstrom": 3.465}}}, "notes_on_the_results": {"why_null": "Values of youngs_modulus_gpa and reuss_lower_bound_on_youngs_modulus_gpa that aren't known to be sound are left out.", "remarks": ["Cell 1 gave no elastic constants. The learned potential, which proposes the ions' moves, kept sliding into other minima.", "For Si–Si, over half of the pairs counted lie more than 0.4 Å beyond the sum of their covalent radii, so the figures may take in near contacts as well as bonds."]}, "run_times": ["melt and quench on the learned potential PET-MAD-S 1.6, 6 runs (100 atoms): 4,558 to 8,789 s each on 4 vCPUs (AMD EPYC, Intel Xeon).", "r²SCAN relaxation in VASP, 6 runs (100 atoms): 805 to 5,119 s each on 16 vCPUs (AMD EPYC, Intel Xeon).", "r²SCAN elastic constants in VASP, with no result: 902 s on 16 vCPUs (AMD EPYC).", "r²SCAN elastic constants in VASP, 5 runs (100 atoms): 1,167 to 1,949 s each on 16 vCPUs (AMD EPYC, Intel Xeon)."]}